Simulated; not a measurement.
{"subject": "A step of wet etching: the Ge–O bond of Ge(OH)₃–OGe(OH)₃, attacked in water by H₃O⁺ (hydrolysis), with 4 further water molecules", "context": "The cluster is a free molecule that stands for one site of GeO₂, with no lattice to hold it. The etchant is met in acid baths. Clusters and etchants are crossed systematically, so this needn't be a workable etch, and one step's rate isn't a film's etch rate.", "cluster_smiles": "[OH][Ge]([OH])([OH])[O:2][Ge:1]([OH])([OH])[OH]", "etchant_smiles": "[OH3+:3]", "numbered_atoms": "1 is the centre, 2 leaves it, and 3 or an atom like it attacks. Protons on N, O, S and halogens are free to move, so the names are of the starting forms.", "total_charge": 1, "method": {"search": "A learned potential (OrbMol-v2), with a correction for the solvent that we fitted to DFT, searched at random for the complexes, intermediates and saddles, with protons passing directly or by way of the other molecules. It kept only paths on which the named etchant breaks the named bond, though a water may bind the centre too, and which leave the cluster's other bonds whole. So an attack by another of the molecules, on another bond or on a capping group may be faster. Most of that search ran on a quicker network that we taught to copy the potential, which then refined the lowest. All structures are closed shells, so no path by way of radicals, or of the solid's own electrons and holes, was searched.", "structures_and_vibrations": "B3LYP-D4 in PySCF, in a C-PCM continuum of water with SMD's radii (but at least 2 Å for metals), then converged the lowest candidates, followed each saddle downhill to both its ends by relaxations in short steps, and gave the vibrations, by differences of its forces. Its basis is def2-SVP on H to F, and def2-TZVP on heavier atoms without the main groups' f functions, with diffuse functions on N, chalcogens and halogens. Every structure, vibration and energy here is from DFT or beyond. ", "energies": "Final energies are single points by PySCF, in the def2-TZVPD basis with density fitting, in SMD's continuum of water at 25 °C, with SMD18's radii for Br and I and at least 2 Å for each metal. Elements past Kr have def2's scalar-relativistic core potentials, and there is no other relativity, no spin–orbit coupling and no counterpoise correction. The second continuum is C-PCM, with 1.2 times the van der Waals radii (1.32 Å for H, and at least 2.4 Å for metals) and no surface tensions. The values in a vacuum are on the same structures. There most ions with two or more negative charges don't bind their last electrons, which only the basis holds in. CCSD(T) is a composite estimate of its basis limit in a vacuum, with ωB97M-V's solvation energy added: Hartree–Fock in quadruple zeta, MP2's correlation extrapolated from triple and quadruple zeta (both by PySCF), and Psi4's DLPNO-CCSD(T) less its local MP2 in triple zeta, with its normal cut-offs, but for a tight one on pairs and looser ones on triples. The bases are jun-cc-pV(n+d)Z for H, B to F and Al to Cl, cc-pwCVnZ for the d block, and aug-cc-pwCVnZ less its highest diffuse shell for the heavier p block, with core potentials from Cu on. The d block's outer cores and the heavier p block's d shells are correlated, and other cores are frozen. On 14 small reactions of ours, the local approximation was 0.014 eV (0.6% of their mean size) from canonical CCSD(T) on average, and at most 0.04 eV (3%), and bound every complex a little too weakly.", "charges_and_bond_orders": "Charges, Wiberg's bond orders (both in intrinsic atomic orbitals) and frontier levels are ωB97M-V's in SMD. Atoms are numbered by their lines in that point's own structure, and angles are in degrees.", "free_energies": "A free energy adds to each method's energy the zero-point and thermal terms of a rigid rotor and harmonic oscillator, with Grimme's free-rotor entropy for soft modes, at 1 mol/L. Each state is the lowest arrangement that was found for it, with no symmetry number or entropy of conformers, so values are for one bond. Changes of conformer and of hydrogen bonds, the moves of protons away from an intermediate's centre or within the reactants' and products' complexes, and a metal's uptake of water are all taken to be fast.", "barriers_and_rates": "The barrier is the largest rise in free energy along the path, from the separate reactants, their complex, or any intermediate that is reached before that rise's top. B3LYP-D4, with estimated thermal terms, judges which minima off the path are so reached. But where such a minimum seemed deep enough to raise the barrier, and its way in lay within about 30 kJ/mol of that top, ωB97M-V at 25 °C settles it for all methods. Every method's barrier is along the path that is lowest by ωB97M-V, which needn't be its own lowest. Rates are Eyring's, with no tunnelling or recrossing. The continuum is that of pure water at 25 °C at every temperature, which is a rough stand-in for a hot or concentrated bath, and its own entropy is counted in the energy. Bringing molecules together costs a gas's entropy here, so a barrier from the separate reactants probably grows too fast with temperature, by roughly 15 kJ/mol in 100 K, and these rates give no reliable activation energy."}, "known_errors": "These calculations missed their check against measurements, in every method. On 31 measured rates of molecules in water, ωB97M-V's barriers are 13 kJ/mol (17%) off on average, which is over a hundredfold in rate. It orders 49 of 53 clearly different pairs of molecules' rates rightly, but its differences are about as far off as the measured ones are large. Against 19 etch rates of Si, Ge and their compounds, each taken as one site's barrier, it's 27 kJ/mol (30%) off, and orders only 16 of 21 clear pairs rightly, so it doesn't predict selectivities. Its 22 activation energies are 30 kJ/mol (51%) too low on average. No molecule tested an oxidation, fluoride's attack on Si, or any bond of Si or Ge but Si–O, and nothing tested HfO₂, ZrO₂, a low-k film or any III–V compound but AlN. H₃O⁺ has to stay beside the bond, and one of its own few waters attacks, so its barrier is probably higher than in a bath. Water's own path also runs in such a bath, so a barrier above water's doesn't mean that this etchant slows the step. In our own tests, three new searches in place of the one, with an earlier and less thorough way of following them up, moved 102 barriers by 4 kJ/mol (6%) on average, 13 of them by over 10, and by at most 26. Converging and vibrating the structures again in a triple-zeta basis on every atom moved 21 smaller cases' barriers by 1.2 kJ/mol (1.4%) on average, and by at most 4. The forces leave out the grid's response. Adding it, on a finer grid, moved 34 structures' free energies by 0.3 kJ/mol on average (0.4% of a typical barrier), and by at most 3.", "separate_reactants": {"about": "The zero of every level is the cluster alone at 1 mol/L, and the etchant together with its waters at 1 mol/L, each in the continuum.", "cluster": {"centre": "Ge6", "centre's_charge": 1.8, "centre's_neighbours": [{"atoms": "Ge6–O5", "group": "O(Ge), which leaves", "length_ang": 1.78, "bond_order": 0.73, "charge": -0.94, "hydrogen_bonds_accepted": 0}, {"atoms": "Ge6–O7", "group": "OH", "length_ang": 1.769, "bond_order": 0.79, "charge": -0.87, "hydrogen_bonds_accepted": 0, "angle_from_the_leaving_atom": 110}, {"atoms": "Ge6–O8", "group": "OH", "length_ang": 1.774, "bond_order": 0.78, "charge": -0.88, "hydrogen_bonds_accepted": 0, "angle_from_the_leaving_atom": 110}, {"atoms": "Ge6–O9", "group": "OH", "length_ang": 1.768, "bond_order": 0.79, "charge": -0.87, "hydrogen_bonds_accepted": 0, "angle_from_the_leaving_atom": 111}], "highest_filled_eV": -11.494, "lowest_empty_eV": 0.254}, "etchant_with_its_waters": {"molecules": "H₃O⁺ + 4 H₂O", "highest_filled_eV": -11.973}}, "mechanism": "associative: the centre takes a new group, and the bond breaks afterwards", "lowest_path_found": [{"point": "the reactants' complex", "molecules": "Ge₂H₆O₇ + H₃O⁺ + 4 H₂O", "energy_without_thermal_terms_by_ωB97M-V_kJ_per_mol": -58.4, "centre": "Ge6", "centre's_charge": 1.8, "centre's_neighbours": [{"atoms": "Ge6–O5", "group": "O(Ge), which leaves", "length_ang": 1.765, "bond_order": 0.75, "charge": -0.93, "hydrogen_bonds_accepted": 0}, {"atoms": "Ge6–O7", "group": "OH", "length_ang": 1.781, "bond_order": 0.75, "charge": -0.84, "hydrogen_bonds_accepted": 1, "angle_from_the_leaving_atom": 112}, {"atoms": "Ge6–O8", "group": "OH", "length_ang": 1.772, "bond_order": 0.76, "charge": -0.83, "hydrogen_bonds_accepted": 1, "angle_from_the_leaving_atom": 112}, {"atoms": "Ge6–O9", "group": "OH", "length_ang": 1.766, "bond_order": 0.8, "charge": -0.86, "hydrogen_bonds_accepted": 0, "angle_from_the_leaving_atom": 102}]}, {"point": "saddle 1", "what": "Between the two ends of its descents, Ge6–O13 forms.", "unstable_mode_per_cm": "75i", "that_mode_mostly_changes": ["Ge6–O13"], "free_energy_at_25_C_kJ_per_mol": {"ωB97M-V": 38.5, "PBE0-D3(BJ)": 38.7, "r²SCAN-D4": 31.6, "LC-ωPBE-D3(BJ)": 45.2, "ωB97M-V in C-PCM": 55.2}, "energy_without_thermal_terms_by_ωB97M-V_kJ_per_mol": -43.2, "centre": "Ge6", "centre's_charge": 1.76, "centre's_neighbours": [{"atoms": "Ge6–O5", "group": "O(Ge), which leaves", "length_ang": 1.78, "bond_order": 0.73, "charge": -0.93, "hydrogen_bonds_accepted": 0}, {"atoms": "Ge6–O7", "group": "OH", "length_ang": 1.77, "bond_order": 0.8, "charge": -0.85, "hydrogen_bonds_accepted": 0, "angle_from_the_leaving_atom": 113}, {"atoms": "Ge6–O8", "group": "OH", "length_ang": 1.814, "bond_order": 0.68, "charge": -0.83, "hydrogen_bonds_accepted": 1, "angle_from_the_leaving_atom": 103}, {"atoms": "Ge6–O9", "group": "OH", "length_ang": 1.786, "bond_order": 0.74, "charge": -0.82, "hydrogen_bonds_accepted": 1, "angle_from_the_leaving_atom": 119}, {"atoms": "Ge6–O13", "group": "OH₂", "length_ang": 2.498, "bond_order": 0.17, "charge": -0.76, "hydrogen_bonds_accepted": 0, "angle_from_the_leaving_atom": 80}]}, {"point": "intermediate 1", "what": "an adduct", "molecules": "Ge₂H₈O₈ + H₃O⁺ + 3 H₂O", "free_energy_at_25_C_kJ_per_mol": {"ωB97M-V": 34.7, "PBE0-D3(BJ)": 31.9, "r²SCAN-D4": 23.9, "LC-ωPBE-D3(BJ)": 40.0, "ωB97M-V in C-PCM": 42.4}, "energy_without_thermal_terms_by_ωB97M-V_kJ_per_mol": -54.4, "centre": "Ge6", "centre's_charge": 1.75, "centre's_neighbours": [{"atoms": "Ge6–O5", "group": "O(Ge), which leaves", "length_ang": 1.785, "bond_order": 0.71, "charge": -0.94, "hydrogen_bonds_accepted": 0}, {"atoms": "Ge6–O7", "group": "OH", "length_ang": 1.781, "bond_order": 0.78, "charge": -0.86, "hydrogen_bonds_accepted": 0, "angle_from_the_leaving_atom": 115}, {"atoms": "Ge6–O8", "group": "OH₂", "length_ang": 2.124, "bond_order": 0.33, "charge": -0.7, "hydrogen_bonds_accepted": 0, "angle_from_the_leaving_atom": 85}, {"atoms": "Ge6–O9", "group": "OH", "length_ang": 1.801, "bond_order": 0.71, "charge": -0.83, "hydrogen_bonds_accepted": 1, "angle_from_the_leaving_atom": 120}, {"atoms": "Ge6–O13", "group": "OH", "length_ang": 1.861, "bond_order": 0.6, "charge": -0.83, "hydrogen_bonds_accepted": 1, "angle_from_the_leaving_atom": 99}]}, {"point": "saddle 2", "what": "Between the two ends of its descents, H23 moves from O11 to O5.", "unstable_mode_per_cm": "502i", "that_mode_mostly_changes": ["O5–H23", "O11–H23"], "free_energy_at_25_C_kJ_per_mol": {"ωB97M-V": 33.3, "PBE0-D3(BJ)": 36.7, "r²SCAN-D4": 25.4, "LC-ωPBE-D3(BJ)": 37.9, "ωB97M-V in C-PCM": 40.3}, "energy_without_thermal_terms_by_ωB97M-V_kJ_per_mol": -32.9, "note": "By ωB97M-V, with the thermal terms, it lies under a neighbouring minimum, and so is no barrier from that side.", "centre": "Ge6", "centre's_charge": 1.74, "centre's_neighbours": [{"atoms": "Ge6–O5", "group": "O(Ge), which leaves", "length_ang": 1.926, "bond_order": 0.49, "charge": -0.85, "hydrogen_bonds_accepted": 1}, {"atoms": "Ge6–O7", "group": "OH", "length_ang": 1.785, "bond_order": 0.76, "charge": -0.87, "hydrogen_bonds_accepted": 0, "angle_from_the_leaving_atom": 93}, {"atoms": "Ge6–O8", "group": "OH", "length_ang": 1.776, "bond_order": 0.78, "charge": -0.88, "hydrogen_bonds_accepted": 0, "angle_from_the_leaving_atom": 96}, {"atoms": "Ge6–O9", "group": "OH", "length_ang": 1.795, "bond_order": 0.73, "charge": -0.85, "hydrogen_bonds_accepted": 1, "angle_from_the_leaving_atom": 89}, {"atoms": "Ge6–O10", "group": "OH₂", "length_ang": 2.035, "bond_order": 0.39, "charge": -0.69, "hydrogen_bonds_accepted": 0, "angle_from_the_leaving_atom": 178}], "other_changing_bonds": [{"atoms": "O5–H23", "length_ang": 1.226, "bond_order": 0.4}, {"atoms": "O11–H23", "length_ang": 1.19, "bond_order": 0.43}]}, {"point": "intermediate 2", "what": "an adduct", "molecules": "Ge₂H₉O₈⁺ + 4 H₂O", "free_energy_at_25_C_kJ_per_mol": {"ωB97M-V": 37.8, "PBE0-D3(BJ)": 38.2, "r²SCAN-D4": 31.6, "LC-ωPBE-D3(BJ)": 42.7, "ωB97M-V in C-PCM": 41.1}, "energy_without_thermal_terms_by_ωB97M-V_kJ_per_mol": -36.9, "centre": "Ge6", "centre's_charge": 1.76, "centre's_neighbours": [{"atoms": "Ge6–O5", "group": "OH(Ge), which leaves", "length_ang": 1.996, "bond_order": 0.42, "charge": -0.79, "hydrogen_bonds_accepted": 0}, {"atoms": "Ge6–O7", "group": "OH", "length_ang": 1.773, "bond_order": 0.8, "charge": -0.85, "hydrogen_bonds_accepted": 0, "angle_from_the_leaving_atom": 91}, {"atoms": "Ge6–O8", "group": "OH", "length_ang": 1.791, "bond_order": 0.74, "charge": -0.83, "hydrogen_bonds_accepted": 1, "angle_from_the_leaving_atom": 87}, {"atoms": "Ge6–O9", "group": "OH", "length_ang": 1.778, "bond_order": 0.75, "charge": -0.85, "hydrogen_bonds_accepted": 1, "angle_from_the_leaving_atom": 91}, {"atoms": "Ge6–O14", "group": "OH₂", "length_ang": 2.004, "bond_order": 0.42, "charge": -0.69, "hydrogen_bonds_accepted": 0, "angle_from_the_leaving_atom": 174}], "imaginary_modes_counted_as_real_per_cm": ["61i"]}, {"point": "saddle 3", "what": "Between the two ends of its descents, H30 moves from O14 to O10.", "unstable_mode_per_cm": "456i", "that_mode_mostly_changes": ["O14–H30", "O10–H30"], "free_energy_at_25_C_kJ_per_mol": {"ωB97M-V": 35.1, "PBE0-D3(BJ)": 33.7, "r²SCAN-D4": 24.0, "LC-ωPBE-D3(BJ)": 36.1, "ωB97M-V in C-PCM": 35.4}, "energy_without_thermal_terms_by_ωB97M-V_kJ_per_mol": -26.6, "note": "By ωB97M-V, with the thermal terms, it lies under a neighbouring minimum, and so is no barrier from that side.", "centre": "Ge6", "centre's_charge": 1.75, "centre's_neighbours": [{"atoms": "Ge6–O5", "group": "OH(Ge), which leaves", "length_ang": 2.025, "bond_order": 0.39, "charge": -0.79, "hydrogen_bonds_accepted": 0}, {"atoms": "Ge6–O7", "group": "OH", "length_ang": 1.781, "bond_order": 0.77, "charge": -0.86, "hydrogen_bonds_accepted": 0, "angle_from_the_leaving_atom": 90}, {"atoms": "Ge6–O8", "group": "OH", "length_ang": 1.799, "bond_order": 0.71, "charge": -0.83, "hydrogen_bonds_accepted": 1, "angle_from_the_leaving_atom": 85}, {"atoms": "Ge6–O9", "group": "OH", "length_ang": 1.793, "bond_order": 0.72, "charge": -0.84, "hydrogen_bonds_accepted": 1, "angle_from_the_leaving_atom": 85}, {"atoms": "Ge6–O14", "group": "OH", "length_ang": 1.905, "bond_order": 0.53, "charge": -0.77, "hydrogen_bonds_accepted": 1, "angle_from_the_leaving_atom": 177}], "other_changing_bonds": [{"atoms": "O10–H30", "length_ang": 1.171, "bond_order": 0.45}, {"atoms": "O14–H30", "length_ang": 1.246, "bond_order": 0.38}], "other_imaginary_modes_counted_as_real_per_cm": ["42i"]}, {"point": "intermediate 3", "what": "an adduct", "molecules": "Ge₂H₈O₈ + H₃O⁺ + 3 H₂O", "free_energy_at_25_C_kJ_per_mol": {"ωB97M-V": 42.6, "PBE0-D3(BJ)": 42.7, "r²SCAN-D4": 34.4, "LC-ωPBE-D3(BJ)": 48.4, "ωB97M-V in C-PCM": 52.4}, "energy_without_thermal_terms_by_ωB97M-V_kJ_per_mol": -41.8, "centre": "Ge6", "centre's_charge": 1.75, "centre's_neighbours": [{"atoms": "Ge6–O5", "group": "OH(Ge), which leaves", "length_ang": 2.134, "bond_order": 0.31, "charge": -0.8, "hydrogen_bonds_accepted": 0}, {"atoms": "Ge6–O7", "group": "OH", "length_ang": 1.821, "bond_order": 0.69, "charge": -0.91, "hydrogen_bonds_accepted": 0, "angle_from_the_leaving_atom": 176}, {"atoms": "Ge6–O8", "group": "OH", "length_ang": 1.786, "bond_order": 0.77, "charge": -0.86, "hydrogen_bonds_accepted": 0, "angle_from_the_leaving_atom": 85}, {"atoms": "Ge6–O9", "group": "OH", "length_ang": 1.814, "bond_order": 0.68, "charge": -0.82, "hydrogen_bonds_accepted": 2, "angle_from_the_leaving_atom": 83}, {"atoms": "Ge6–O10", "group": "OH", "length_ang": 1.81, "bond_order": 0.69, "charge": -0.81, "hydrogen_bonds_accepted": 1, "angle_from_the_leaving_atom": 82}]}, {"point": "saddle 4", "what": "Between the two ends of its descents, Ge6–O5 breaks.", "unstable_mode_per_cm": "69i", "that_mode_mostly_changes": ["O5–Ge6"], "free_energy_at_25_C_kJ_per_mol": {"ωB97M-V": 44.0, "PBE0-D3(BJ)": 44.3, "r²SCAN-D4": 37.8, "LC-ωPBE-D3(BJ)": 50.5, "ωB97M-V in C-PCM": 51.8}, "energy_without_thermal_terms_by_ωB97M-V_kJ_per_mol": -39.8, "centre": "Ge6", "centre's_charge": 1.77, "centre's_neighbours": [{"atoms": "Ge6–O5", "group": "OH(Ge), which leaves", "length_ang": 2.434, "bond_order": 0.17, "charge": -0.83, "hydrogen_bonds_accepted": 0}, {"atoms": "Ge6–O7", "group": "OH", "length_ang": 1.795, "bond_order": 0.74, "charge": -0.89, "hydrogen_bonds_accepted": 0, "angle_from_the_leaving_atom": 176}, {"atoms": "Ge6–O8", "group": "OH", "length_ang": 1.774, "bond_order": 0.79, "charge": -0.86, "hydrogen_bonds_accepted": 0, "angle_from_the_leaving_atom": 78}, {"atoms": "Ge6–O9", "group": "OH", "length_ang": 1.802, "bond_order": 0.7, "charge": -0.81, "hydrogen_bonds_accepted": 2, "angle_from_the_leaving_atom": 80}, {"atoms": "Ge6–O10", "group": "OH", "length_ang": 1.796, "bond_order": 0.71, "charge": -0.81, "hydrogen_bonds_accepted": 1, "angle_from_the_leaving_atom": 78}]}, {"point": "the products' complex", "molecules": "2 GeH₄O₄ + H₃O⁺ + 3 H₂O", "energy_without_thermal_terms_by_ωB97M-V_kJ_per_mol": -52.1, "centre": "Ge6", "centre's_charge": 1.8, "centre's_neighbours": [{"atoms": "Ge6–O5", "group": "OH(Ge), which leaves", "length_ang": 3.566, "bond_order": 0, "charge": -0.85, "hydrogen_bonds_accepted": 1}, {"atoms": "Ge6–O7", "group": "OH", "length_ang": 1.766, "bond_order": 0.81, "charge": -0.86, "hydrogen_bonds_accepted": 0}, {"atoms": "Ge6–O8", "group": "OH", "length_ang": 1.764, "bond_order": 0.81, "charge": -0.88, "hydrogen_bonds_accepted": 0}, {"atoms": "Ge6–O9", "group": "OH", "length_ang": 1.799, "bond_order": 0.7, "charge": -0.82, "hydrogen_bonds_accepted": 2}, {"atoms": "Ge6–O10", "group": "OH", "length_ang": 1.774, "bond_order": 0.76, "charge": -0.83, "hydrogen_bonds_accepted": 1}]}], "barrier": {"range_over_the_methods_kJ_per_mol": 17.4, "that_range_as_percent_of_ωB97M-V's_barrier": 40, "by_ωB97M-V_it_runs": "from the separate reactants to saddle 4", "its_parts_by_ωB97M-V_kJ_per_mol": {"energy_in_a_vacuum": -75.1, "the_continuum": 35.4, "zero_point_energy": 17.9, "thermal_enthalpy": -7.9, "minus_T_times_entropy": 73.9}, "the_same_rise_by_the_structures'_B3LYP-D4_kJ_per_mol": 33.8}, "rates": [{"celsius": 25, "barrier_by_ωB97M-V_kJ_per_mol": 44.0, "log10_of_the_rate_per_second_with_1_mol_per_L_of_etchant": {"ωB97M-V": 5.1, "PBE0-D3(BJ)": 5.0, "r²SCAN-D4": 6.2, "LC-ωPBE-D3(BJ)": 3.9, "ωB97M-V in C-PCM": 3.1}, "log10_of_the_dilute_rate_constant_from_the_separate_reactants_by_ωB97M-V_L_per_mol_s": 5.1}, {"celsius": 80, "barrier_by_ωB97M-V_kJ_per_mol": 57.4, "log10_of_the_rate_per_second_with_1_mol_per_L_of_etchant": {"ωB97M-V": 4.4, "PBE0-D3(BJ)": 4.3, "r²SCAN-D4": 5.3, "LC-ωPBE-D3(BJ)": 3.4, "ωB97M-V in C-PCM": 2.8}}, {"celsius": 160, "barrier_by_ωB97M-V_kJ_per_mol": 76.9, "log10_of_the_rate_per_second_with_1_mol_per_L_of_etchant": {"ωB97M-V": 3.7, "PBE0-D3(BJ)": 3.7, "r²SCAN-D4": 4.4, "LC-ωPBE-D3(BJ)": 2.9, "ωB97M-V in C-PCM": 2.5}}], "another_path": {"mechanism": "associative: the centre takes a new group, and the bond breaks afterwards", "points": ["the reactants' complex", "saddle 1", "intermediate 1", "saddle 2", "intermediate 2", {"point": "saddle 5", "what": "Between the two ends of its descents, Ge6–O5 breaks and H30 moves from O14 to O10.", "unstable_mode_per_cm": "456i", "that_mode_mostly_changes": ["O10–H30", "O14–H30"], "free_energy_at_25_C_kJ_per_mol": {"ωB97M-V": 46.4, "PBE0-D3(BJ)": 45.1, "r²SCAN-D4": 37.0, "LC-ωPBE-D3(BJ)": 52.3, "ωB97M-V in C-PCM": 51.7}, "energy_without_thermal_terms_by_ωB97M-V_kJ_per_mol": -27.6, "centre": "Ge6", "centre's_charge": 1.76, "centre's_neighbours": [{"atoms": "Ge6–O5", "group": "OH(Ge), which leaves", "length_ang": 2.175, "bond_order": 0.29, "charge": -0.78, "hydrogen_bonds_accepted": 0}, {"atoms": "Ge6–O7", "group": "OH", "length_ang": 1.771, "bond_order": 0.8, "charge": -0.85, "hydrogen_bonds_accepted": 0, "angle_from_the_leaving_atom": 86}, {"atoms": "Ge6–O8", "group": "OH", "length_ang": 1.78, "bond_order": 0.76, "charge": -0.84, "hydrogen_bonds_accepted": 1, "angle_from_the_leaving_atom": 83}, {"atoms": "Ge6–O9", "group": "OH", "length_ang": 1.781, "bond_order": 0.74, "charge": -0.85, "hydrogen_bonds_accepted": 1, "angle_from_the_leaving_atom": 87}, {"atoms": "Ge6–O14", "group": "OH₂", "length_ang": 1.907, "bond_order": 0.52, "charge": -0.73, "hydrogen_bonds_accepted": 0, "angle_from_the_leaving_atom": 175}], "other_changing_bonds": [{"atoms": "O10–H30", "length_ang": 1.251, "bond_order": 0.38}, {"atoms": "O14–H30", "length_ang": 1.17, "bond_order": 0.46}]}, "the products' complex"], "barrier_at_25_C_kJ_per_mol": {"ωB97M-V": 46.4, "PBE0-D3(BJ)": 45.1, "r²SCAN-D4": 37.0, "LC-ωPBE-D3(BJ)": 52.3, "ωB97M-V in C-PCM": 55.2}}, "net_reaction": {"about": "That bond's reaction with the neutral reagent, between separate molecules in the continuum with no explicit water, each at 1 mol/L but for water, which is pure. Against eight measured equilibria, ωB97M-V's net reactions are 28 kJ/mol (109%) too favourable for the four in which HF replaces a borate's OH, and 6 (47%) off on average for the rest.", "smiles": "O + [OH][Ge]([OH])([OH])[O][Ge]([OH])([OH])[OH] >> [OH][Ge]([OH])([OH])[OH] + [OH][Ge]([OH])([OH])[OH]", "free_energy_at_25_C_kJ_per_mol": {"ωB97M-V": -7.4, "PBE0-D3(BJ)": -7.2, "r²SCAN-D4": -7.9, "LC-ωPBE-D3(BJ)": -6.9, "CCSD(T)": -6.5, "ωB97M-V in C-PCM": -3.5}, "energy_without_thermal_terms_by_ωB97M-V_kJ_per_mol": 12.1}, "other_saddles_or_held_points": {"about": "These are the structures' own B3LYP-D4 energies, with no thermal terms, above the reactants' complex. None is on the paths above.", "list": [{"between": ["intermediate 3", "an adduct"], "is_a_saddle": true, "energy_kJ_per_mol": 45.4, "changing_bonds_ang": ["O–H 1.20", "O–H 1.22"]}, {"between": ["intermediate 1", "an adduct"], "is_a_saddle": true, "energy_kJ_per_mol": 48.6, "changing_bonds_ang": ["O–H 1.21", "O–H 1.21"]}, {"between": ["the products' complex", "an adduct"], "is_a_saddle": true, "energy_kJ_per_mol": 60.1, "changing_bonds_ang": ["O–Ge 2.06", "O–H 1.23", "O–H 1.19"]}, {"between": ["intermediate 3", "intermediate 1"], "is_a_saddle": true, "energy_kJ_per_mol": 60.4, "changing_bonds_ang": ["O–H 1.23", "O–H 1.43", "O–H 1.19", "O–H 1.06"]}]}, "starts_in_the_search": 9804, "series": ["Ge–OGe(OH)₃, with OH or F on the centre, in which what changes is the number of F groups on the centre", "Ge(OH)₃ bound to a bridge or a halogen, in which what changes is the group that leaves", "M(OH)₃–OM(OH)₃, in which what changes is the element M", "Ge(OH)₃–OGe(OH)₃ with each etchant"], "structures_ang": {"the separate cluster": ["O -1.713 0.677 0.645", "Ge -0.489 -0.357 1.429", "O 0.066 0.239 2.997", "O -1.063 -1.975 1.843", "O 0.837 -0.387 0.258", "Ge 0.955 0.186 -1.424", "O 2.352 1.255 -1.607", "O -0.570 0.955 -1.904", "O 1.410 -1.136 -2.508", "H -2.595 0.633 1.051", "H 0.411 1.146 2.950", "H -1.401 -2.460 1.071", "H 2.268 2.072 -1.087", "H -1.192 0.974 -1.143", "H 0.725 -1.821 -2.571"], "the reactants' complex": ["O 0.579 0.996 3.503", "Ge 0.439 -0.034 2.068", "O 0.596 -1.766 2.437", "O 1.727 0.454 0.966", "O -1.189 0.035 1.386", "Ge -1.943 0.901 0.045", "O -1.557 2.639 0.076", "O -1.402 0.280 -1.524", "O -3.655 0.530 0.274", "O 1.254 2.774 -0.227", "O -0.560 -3.416 0.591", "O -0.216 -2.066 -1.526", "O 2.072 -0.926 -1.333", "O 0.879 1.269 -2.531", "H -0.124 0.837 4.155", "H 1.435 -2.009 2.863", "H 1.581 1.370 0.571", "H -1.919 3.087 0.860", "H -0.610 0.750 -1.915", "H -4.211 0.901 -0.431", "H 0.305 2.906 -0.021", "H 1.228 2.406 -1.138", "H 2.058 -0.496 -0.438", "H -0.154 -2.882 1.317", "H -0.400 -2.614 -0.661", "H -1.495 -3.516 0.833", "H -0.790 -1.236 -1.511", "H 0.743 -1.711 -1.464", "H 2.911 -1.404 -1.411", "H 0.967 1.448 -3.479", "H 1.452 0.493 -2.337"], "saddle 1": ["O -0.686 -2.376 0.644", "Ge -1.483 -0.776 0.631", "O -2.157 -0.463 -0.973", "O -2.890 -0.675 1.692", "O -0.314 0.463 1.118", "Ge 1.223 0.992 0.393", "O 2.211 1.959 1.498", "O 2.190 -0.541 0.323", "O 1.287 1.334 -1.359", "O -0.057 -0.572 -2.748", "O -2.254 2.368 -1.216", "O 1.416 -2.230 2.387", "O -0.074 3.120 0.226", "O 1.152 -2.264 -1.263", "H -0.001 -2.416 1.363", "H -2.327 1.390 -1.148", "H -2.669 -0.823 2.627", "H 1.888 2.869 1.595", "H 2.061 -1.074 1.144", "H 1.003 2.242 -1.556", "H 0.697 -1.693 -1.983", "H -1.482 -0.564 -1.689", "H -0.051 -0.542 -3.717", "H -3.105 2.706 -0.899", "H -0.911 2.885 -0.257", "H 1.934 -3.033 2.557", "H 1.241 -1.848 3.262", "H -0.365 3.426 1.099", "H 0.433 0.223 -2.419", "H 0.407 -2.510 -0.632", "H 1.684 -1.579 -0.699"], "intermediate 1": ["O 0.512 -1.731 2.421", "Ge -0.536 -0.679 1.468", "O -1.245 -1.480 0.040", "O -1.975 -0.265 2.421", "O 0.348 0.775 1.001", "Ge 0.901 1.464 -0.549", "O 1.652 3.075 -0.423", "O 2.796 0.687 0.015", "O 1.116 0.404 -1.989", "O 0.903 -2.242 -1.402", "O -2.587 0.414 -1.190", "O 2.618 -1.882 0.662", "O -0.722 2.122 -1.179", "O -3.974 0.911 0.907", "H 1.359 -1.880 1.930", "H -1.849 1.152 -1.223", "H -1.771 0.116 3.291", "H 2.528 3.040 -0.007", "H 2.777 -0.282 0.280", "H 0.429 0.601 -2.648", "H -4.065 1.857 1.105", "H -0.534 -1.877 -0.533", "H 1.042 -1.330 -1.761", "H -2.102 -0.403 -0.846", "H -3.208 0.673 -0.411", "H 2.116 -2.220 -0.121", "H 3.427 -2.412 0.729", "H -1.010 2.914 -0.699", "H 0.908 -2.847 -2.159", "H -3.320 0.566 1.561", "H 3.466 0.759 -0.687"], "saddle 2": ["O 2.281 -1.476 0.495", "Ge 2.056 0.008 -0.428", "O 2.928 1.356 0.309", "O 2.685 -0.294 -2.064", "O 0.309 0.396 -0.574", "Ge -0.875 0.602 0.932", "O -1.876 1.829 0.108", "O -1.413 -1.090 0.983", "O 0.533 1.134 1.909", "O -2.157 0.892 2.485", "O -0.773 -0.222 -2.644", "O -2.082 3.287 3.507", "O 0.871 -2.215 -3.021", "O 0.155 -2.925 -0.421", "H 1.570 -2.126 0.261", "H 2.410 1.653 1.083", "H 2.671 0.494 -2.634", "H -1.471 2.093 -0.734", "H -0.866 -1.682 0.415", "H 0.341 1.203 2.857", "H -2.067 0.255 3.213", "H -2.137 1.821 2.891", "H -0.250 0.095 -1.623", "H -0.264 -1.042 -2.931", "H -1.683 -0.504 -2.451", "H -1.217 3.693 3.332", "H -2.723 3.876 3.077", "H 1.678 -1.676 -2.865", "H 1.021 -2.722 -3.834", "H 0.343 -2.847 -1.384", "H 0.003 -3.866 -0.248"], "intermediate 2": ["O -1.594 2.603 -0.682", "Ge -0.278 2.624 0.478", "O 0.384 4.252 0.358", "O -0.679 2.202 2.142", "O 0.990 1.406 -0.021", "Ge 1.102 -0.551 0.353", "O 2.830 -0.426 0.729", "O 0.490 -0.823 -1.308", "O -0.050 -0.401 1.700", "O -0.917 -3.759 0.540", "O -2.386 -1.508 0.901", "O -2.133 0.028 -1.338", "O 2.332 2.117 -2.083", "O 1.315 -2.532 0.562", "H -1.852 1.676 -0.938", "H 1.015 4.450 1.070", "H -0.516 1.230 2.237", "H 3.115 0.502 0.774", "H 0.573 -1.750 -1.585", "H -0.917 -0.846 1.501", "H 1.537 1.688 -0.845", "H -1.569 -3.020 0.632", "H -1.105 -4.173 -0.317", "H -3.209 -1.423 1.406", "H -2.493 -0.962 0.083", "H -2.624 -0.133 -2.159", "H -1.216 -0.304 -1.494", "H 2.356 1.396 -2.733", "H 3.263 2.298 -1.874", "H 0.429 -3.065 0.551", "H 1.806 -2.798 1.359"], "saddle 3": ["O -1.178 2.677 -0.773", "Ge 0.131 2.718 0.399", "O 1.084 4.189 0.198", "O -0.348 2.717 2.096", "O 1.207 1.271 0.165", "Ge 0.934 -0.651 0.741", "O 2.573 -0.677 1.437", "O 0.686 -0.991 -1.009", "O -0.444 -0.002 1.687", "O -1.523 -3.402 0.657", "O -3.066 -1.431 0.041", "O -1.674 0.182 -1.679", "O 2.888 1.536 -1.763", "O 0.645 -2.479 1.195", "H -1.378 1.759 -1.107", "H 1.144 4.470 -0.731", "H -0.534 1.783 2.336", "H 2.975 0.206 1.422", "H 0.646 -1.945 -1.184", "H -0.956 -0.706 2.115", "H 1.883 1.370 -0.596", "H -1.437 -3.998 -0.107", "H -2.143 -2.637 0.376", "H -2.637 -0.835 -0.623", "H -3.905 -1.708 -0.358", "H -1.898 0.141 -2.622", "H -0.794 -0.260 -1.584", "H 2.901 0.734 -2.311", "H 3.800 1.639 -1.447", "H -0.468 -2.966 0.922", "H 0.888 -2.702 2.108"], "intermediate 3": ["O 2.358 1.794 -0.823", "Ge 1.082 1.694 0.392", "O 1.501 2.539 1.879", "O -0.446 2.463 -0.081", "O 0.799 -0.061 0.683", "Ge 1.179 -1.781 -0.522", "O 1.391 -3.293 -1.514", "O 2.599 -2.017 0.537", "O 1.274 -0.544 -1.846", "O -0.491 -2.206 0.030", "O -2.385 -0.547 -0.505", "O -1.082 0.819 -2.248", "O -0.697 -0.372 2.778", "O -2.456 1.227 1.379", "H 2.243 1.029 -1.430", "H 2.338 2.233 2.264", "H -0.758 2.079 -0.935", "H 2.324 -3.469 -1.710", "H 2.690 -1.276 1.156", "H 1.575 -0.967 -2.668", "H -1.666 -1.226 -0.242", "H -0.719 -3.107 -0.257", "H 0.247 -0.236 1.521", "H -2.496 0.110 0.266", "H -1.968 -0.010 -1.269", "H -0.225 0.324 -2.271", "H -1.365 0.951 -3.166", "H -0.305 0.045 3.561", "H -1.425 0.228 2.498", "H -3.275 1.705 1.580", "H -1.838 1.873 0.962"], "saddle 4": ["O 2.318 1.810 -0.763", "Ge 1.046 1.745 0.465", "O 1.449 2.727 1.877", "O -0.486 2.477 -0.072", "O 0.832 0.016 0.838", "Ge 1.258 -1.925 -0.567", "O 1.516 -3.423 -1.520", "O 2.584 -2.013 0.608", "O 1.350 -0.607 -1.792", "O -0.423 -2.223 -0.008", "O -2.322 -0.569 -0.612", "O -0.958 0.817 -2.281", "O -0.880 -0.355 2.826", "O -2.538 1.198 1.255", "H 2.227 1.007 -1.322", "H 2.267 2.440 2.314", "H -0.742 2.094 -0.943", "H 2.457 -3.623 -1.650", "H 2.545 -1.233 1.188", "H 1.713 -0.959 -2.624", "H -1.606 -1.231 -0.320", "H -0.689 -3.136 -0.212", "H 0.212 -0.157 1.610", "H -2.486 0.085 0.157", "H -1.878 -0.019 -1.353", "H -0.110 0.311 -2.261", "H -1.200 0.935 -3.213", "H -1.589 0.224 2.468", "H -0.590 0.075 3.645", "H -3.378 1.665 1.384", "H -1.898 1.848 0.876"], "the products' complex": ["O 2.238 1.576 -0.941", "Ge 1.285 1.917 0.512", "O 1.842 3.447 1.210", "O -0.424 2.207 0.117", "O 1.517 0.584 1.665", "Ge 1.087 -2.099 -0.643", "O 1.270 -3.713 -1.336", "O 2.352 -1.772 0.541", "O 1.115 -0.842 -1.931", "O -0.524 -2.077 0.099", "O -2.486 -0.611 -0.750", "O -0.996 0.862 -2.219", "O -0.684 -0.775 2.435", "O -2.487 0.929 1.319", "H 1.948 0.732 -1.354", "H 2.687 3.358 1.682", "H -0.642 1.848 -0.778", "H 2.072 -3.807 -1.877", "H 2.186 -0.898 0.978", "H 1.560 -1.143 -2.742", "H -1.761 -1.274 -0.480", "H -0.521 -1.702 1.025", "H 0.680 0.184 2.022", "H -2.621 -0.019 0.073", "H -2.018 -0.010 -1.433", "H -0.209 0.267 -2.281", "H -1.190 1.185 -3.112", "H -0.783 -1.166 3.316", "H -1.472 -0.205 2.279", "H -3.242 1.468 1.600", "H -1.781 1.549 1.003"], "saddle 5": ["O -0.219 2.758 2.244", "Ge 0.228 3.166 0.589", "O -1.070 3.238 -0.591", "O 0.982 4.757 0.493", "O 1.411 1.851 0.126", "Ge 1.311 -0.282 0.537", "O 3.010 -0.136 1.015", "O 0.781 -0.362 -1.161", "O 0.102 0.114 1.783", "O -0.811 -3.145 0.202", "O -2.224 -0.943 0.813", "O -1.742 0.711 -1.304", "O 0.081 -2.771 -2.330", "O 1.327 -2.174 0.774", "H -0.178 1.770 2.313", "H -1.376 2.332 -0.867", "H 1.622 4.914 1.207", "H 3.289 0.794 1.040", "H 0.646 -1.275 -1.515", "H -0.779 -0.283 1.561", "H 1.848 2.021 -0.727", "H -0.703 -3.138 -0.782", "H -1.455 -2.414 0.411", "H -3.096 -0.907 1.234", "H -2.259 -0.345 0.025", "H -2.164 0.607 -2.171", "H -0.832 0.332 -1.393", "H -0.458 -2.628 -3.125", "H 0.765 -3.406 -2.596", "H 0.298 -2.687 0.557", "H 1.664 -2.465 1.638"]}, "run_times": ["search by a learned potential (OrbMol-v2) plus a model of solvation (31 atoms): 684 s on 32 vCPUs (AMD EPYC).", "convergence of saddles, with the descents to their ends, by B3LYP-D4 in C-PCM water, in PySCF, 9 runs (31 atoms): 754 to 1,605 s each on 16 vCPUs (AMD EPYC, Intel Xeon).", "relaxation of the lowest candidates by B3LYP-D4 in C-PCM water, in PySCF, 5 runs (31 atoms): 644 to 697 s each on 16 vCPUs (AMD EPYC, Intel Xeon).", "vibrations by B3LYP-D4 in C-PCM water, in PySCF, 10 runs (31 atoms): 712 to 1,552 s each on 32 vCPUs (AMD EPYC, Intel Xeon).", "def2-TZVPD single points in PySCF, in four functionals in SMD water, and in ωB97M-V also in C-PCM and a vacuum, 12 runs (31 atoms): 850 to 1,304 s each on 8 vCPUs (AMD EPYC, Intel Xeon).", "search by a learned potential (OrbMol-v2) plus a model of solvation, 2 runs (15 to 16 atoms): 130 to 562 s each on 16 vCPUs (AMD EPYC).", "relaxation of the lowest candidates by B3LYP-D4 in C-PCM water, in PySCF (15 atoms): 366 s on 8 vCPUs (Intel Xeon).", "vibrations by B3LYP-D4 in C-PCM water, in PySCF (15 atoms): 256 s on 16 vCPUs (AMD EPYC).", "relaxation of the lowest candidates by B3LYP-D4 in C-PCM water, in PySCF, 3 runs (3 to 16 atoms): 17 to 140 s each on 4 vCPUs (AMD EPYC, Intel Xeon).", "vibrations by B3LYP-D4 in C-PCM water, in PySCF, 3 runs (3 to 16 atoms): 7 to 362 s each on 4 vCPUs (AMD EPYC).", "search by a learned potential (OrbMol-v2) plus a model of solvation, 2 runs (3 to 9 atoms): 10 to 198 s each on 4 vCPUs (AMD EPYC, Intel Xeon).", "def2-TZVPD single points in PySCF, in four functionals in SMD water, and in ωB97M-V also in C-PCM and a vacuum, 4 runs (3 to 16 atoms): 18 to 336 s each on 4 vCPUs (AMD EPYC)."]}